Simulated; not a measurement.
{"material": "amorphous Pr₀.₅Si₀.₅O₁.₀₇N₀.₄₆ on GaN", "family": "amorphous insulators on GaN and silicon carbide", "design": {"channel": "GaN", "host": "Si", "guest": "Pr", "share": 0.5, "nitrogen": 0.3}, "what": "one periodic stack of amorphous Pr₀.₅Si₀.₅O₁.₀₇N₀.₄₆ and GaN(0001), with two interfaces", "formula": "Ga120Pr22H18N142O53Si22", "method": "Quenched from the melt with the learned potential PET-MAD, and partly relaxed in r²SCAN (our DFT code) with the channel's inner planes held. The barriers use this stack's line-up, HSE06 edges for the channel, and dielectric-dependent PBE0 edges for the vibrating glass. The channel is two mirrored halves, whose backs are capped with hydrogen and face each other across a gap.", "check_against_measurements": {"summary": "Barriers for holes were compared with 18 photoemission values from three groups, mostly of simple oxides on GaN. A change of insulator within one group's values was 0.63 eV off, against 1.03 eV for predicting no change, but among the metal oxides alone it was hardly better than predicting no change. Barriers for electrons failed the same check (1.6 eV off, no better than no change), and oxynitrides, the interface's own dipole and the other properties are unchecked.", "properties": {"barrier for holes": {"bar": "missed, with an error in a change of 0.63 eV, where 0.5 was allowed and predicting no change gives 1.03", "least_change_taken_as_resolved": "0.65 eV"}}, "failed": {"barrier for electrons": "an error in a change of 1.63 eV, against a bar of 0.50 and 1.60 for predicting no change"}}, "known_limit": "Against 12 measured cases on GaN and SiC, ten of this method's conduction edges were within about 0.8 eV, as often high as low. MgO's was about 3 eV too low, and that of an oxide of Al and Ti 1.5 eV too high. So a change in the barrier for electrons between insulators was no better than predicting none. Where our DFT code holds a lanthanide's 4f shell in the core, it uses pslibrary's PAW files with an added f projector. That projector was set by agreement with VASP, so a repeat in VASP isn't wholly independent.", "caveats": ["The learned potential treated Pr as La. DFT has Pr with its 4f shell in the core, so the edges leave out any 4f levels.", "By our own rule, a cell is partly crystallised if its cations' strongest Bragg peak is over half a perfect crystal's. Glassy ones have 0.15 to 0.4 of it, and some lie between.", "The hybrid's gaps of these glasses can miss those of real films by about 2 eV either way. Silica's is 9.9 eV against a measured 8.9 (Afanas'ev and Stesmans, 2000), and MgO's barriers on GaN are 2.3 eV for holes and 0.1 for electrons, against a measured 1.2 and 2.8 (Supardan and colleagues, 2019)."], "against_photoemission": "This very pair wasn't compared. In the check's SiO₂ on GaN, the barrier for holes is within 0.1 eV of the median of 2 series of measurements (whose values span 1.2 eV). Nitrogen moves the valence edge, and this design may miss by another amount.", "quench_ps": 13.8, "partly_crystallised": false, "strongest_bragg_peak_of_the_cations": 0.188, "barriers_ev": {"electrons": 2.072, "holes": -0.228}, "r2scan_gap_at_one_k_point_ev": 1.746, "largest_force_left_ev_angstrom": 0.249, "structure_from_learned_potential": {"lattice_angstrom": [[9.567, 5.524, 0.0], [-9.567, 5.524, 0.0], [0.0, 0.0, 46.353]], "sites_fractional": [["Ga", 0.0001, 0.4983, 0.6051], ["Ga", 0.1706, 0.8344, 0.6075], ["Ga", 0.9833, 0.9846, 0.6038], ["Ga", 0.1657, 0.3267, 0.5976], ["Ga", 0.3317, 0.6646, 0.6015], ["Ga", 0.3378, 0.1666, 0.6045], ["Ga", 0.5067, 0.5001, 0.6025], ["Ga", 0.6712, 0.8325, 0.6088], ["Ga", 0.5005, 1.0, 0.6032], ["Ga", 0.6715, 0.3345, 0.6025], ["Ga", 0.8444, 0.6724, 0.6102], ["Ga", 0.8271, 0.1621, 0.6086], ["N", 0.164, 0.6655, 0.5914], ["N", 0.3322, 0.9989, 0.5911], ["N", 0.1621, 0.1565, 0.5931], ["N", 0.3345, 0.4951, 0.5905], ["N", 0.502, 0.8319, 0.5914], ["N", 0.501, 0.3311, 0.5895], ["N", 0.6752, 0.6694, 0.5932], ["N", 0.8264, 0.0021, 0.5907], ["N", 0.6685, 0.1661, 0.5911], ["N", 0.8378, 0.5041, 0.5912], ["N", 0.0054, 0.8305, 0.5917], ["N", 0.9983, 0.3286, 0.5927], ["Ga", 0.1653, 0.6671, 0.5491], ["Ga", 0.3325, 0.9989, 0.5491], ["Ga", 0.166, 0.1628, 0.5486], ["Ga", 0.3351, 0.5008, 0.5477], ["Ga", 0.5021, 0.8342, 0.5492], ["Ga", 0.5004, 0.3328, 0.5482], ["Ga", 0.6703, 0.6692, 0.5503], ["Ga", 0.8312, 0.0003, 0.5493], ["Ga", 0.6674, 0.1665, 0.549], ["Ga", 0.834, 0.5021, 0.5494], ["Ga", 0.0004, 0.8312, 0.5497], ["Ga", 0.9969, 0.3323, 0.5489], ["N", 0.0, 0.5, 0.5355], ["N", 0.1667, 0.8333, 0.5355], ["N", 0.0, 0.0, 0.5355], ["N", 0.1667, 0.3333, 0.5355], ["N", 0.3333, 0.6667, 0.5355], ["N", 0.3333, 0.1667, 0.5355], ["N", 0.5, 0.5, 0.5355], ["N", 0.6667, 0.8333, 0.5355], ["N", 0.5, 0.0, 0.5355], ["N", 0.6667, 0.3333, 0.5355], ["N", 0.8333, 0.6667, 0.5355], ["N", 0.8333, 0.1667, 0.5355], ["Ga", 0.0, 0.5, 0.4932], ["Ga", 0.1667, 0.8333, 0.4932], ["Ga", 0.0, 0.0, 0.4932], ["Ga", 0.1667, 0.3333, 0.4932], ["Ga", 0.3333, 0.6667, 0.4932], ["Ga", 0.3333, 0.1667, 0.4932], ["Ga", 0.5, 0.5, 0.4932], ["Ga", 0.6667, 0.8333, 0.4932], ["Ga", 0.5, 0.0, 0.4932], ["Ga", 0.6667, 0.3333, 0.4932], ["Ga", 0.8333, 0.6667, 0.4932], ["Ga", 0.8333, 0.1667, 0.4932], ["N", 0.1667, 0.6667, 0.4794], ["N", 0.3333, 1.0, 0.4794], ["N", 0.1667, 0.1667, 0.4794], ["N", 0.3333, 0.5, 0.4794], ["N", 0.5, 0.8333, 0.4794], ["N", 0.5, 0.3333, 0.4794], ["N", 0.6667, 0.6667, 0.4794], ["N", 0.8333, 1.0, 0.4794], ["N", 0.6667, 0.1667, 0.4794], ["N", 0.8333, 0.5, 0.4794], ["N", 0.0, 0.8333, 0.4794], ["N", 1.0, 0.3333, 0.4794], ["Ga", 0.1667, 0.6667, 0.4372], ["Ga", 0.3333, 1.0, 0.4372], ["Ga", 0.1667, 0.1667, 0.4372], ["Ga", 0.3333, 0.5, 0.4372], ["Ga", 0.5, 0.8333, 0.4372], ["Ga", 0.5, 0.3333, 0.4372], ["Ga", 0.6667, 0.6667, 0.4372], ["Ga", 0.8333, 1.0, 0.4372], ["Ga", 0.6667, 0.1667, 0.4372], ["Ga", 0.8333, 0.5, 0.4372], ["Ga", 0.0, 0.8333, 0.4372], ["Ga", 1.0, 0.3333, 0.4372], ["N", 0.0, 0.5, 0.4234], ["N", 0.1667, 0.8333, 0.4234], ["N", 0.0, 0.0, 0.4234], ["N", 0.1667, 0.3333, 0.4234], ["N", 0.3333, 0.6667, 0.4234], ["N", 0.3333, 0.1667, 0.4234], ["N", 0.5, 0.5, 0.4234], ["N", 0.6667, 0.8333, 0.4234], ["N", 0.5, 0.0, 0.4234], ["N", 0.6667, 0.3333, 0.4234], ["N", 0.8333, 0.6667, 0.4234], ["N", 0.8333, 0.1667, 0.4234], ["Ga", 0.0, 0.5, 0.3812], ["Ga", 0.1667, 0.8333, 0.3812], ["Ga", 0.0, 0.0, 0.3812], ["Ga", 0.1667, 0.3333, 0.3812], ["Ga", 0.3333, 0.6667, 0.3812], ["Ga", 0.3333, 0.1667, 0.3812], ["Ga", 0.5, 0.5, 0.3812], ["Ga", 0.6667, 0.8333, 0.3812], ["Ga", 0.5, 0.0, 0.3812], ["Ga", 0.6667, 0.3333, 0.3812], ["Ga", 0.8333, 0.6667, 0.3812], ["Ga", 0.8333, 0.1667, 0.3812], ["N", 0.1667, 0.6667, 0.3674], ["N", 0.3333, 1.0, 0.3674], ["N", 0.1667, 0.1667, 0.3674], ["N", 0.3333, 0.5, 0.3674], ["N", 0.5, 0.8333, 0.3674], ["N", 0.5, 0.3333, 0.3674], ["N", 0.6667, 0.6667, 0.3674], ["N", 0.8333, 1.0, 0.3674], ["N", 0.6667, 0.1667, 0.3674], ["N", 0.8333, 0.5, 0.3674], ["N", 0.0, 0.8333, 0.3674], ["N", 1.0, 0.3333, 0.3674], ["H", 0.3333, 1.0, 0.3454], ["H", 0.1667, 0.1667, 0.3454], ["H", 0.3333, 0.5, 0.3454], ["H", 0.5, 0.8333, 0.3454], ["H", 0.6667, 0.6667, 0.3454], ["H", 0.6667, 0.1667, 0.3454], ["H", 0.8333, 0.5, 0.3454], ["H", 0.0, 0.8333, 0.3454], ["H", 1.0, 0.3333, 0.3454], ["Ga", 0.9986, 0.5073, 0.9946], ["Ga", 0.1646, 0.8331, 0.9992], ["Ga", 0.9999, 0.0014, 0.0021], ["Ga", 0.1673, 0.3378, 0.9993], ["Ga", 0.3356, 0.6691, 0.9979], ["Ga", 0.3292, 0.1674, 0.0018], ["Ga", 0.5114, 0.5027, 0.9978], ["Ga", 0.6714, 0.8345, 0.001], ["Ga", 0.5011, 0.9993, 0.0077], ["Ga", 0.6648, 0.3297, 0.9977], ["Ga", 0.8329, 0.6665, 0.0104], ["Ga", 0.8362, 0.1621, 0.001], ["N", 0.1675, 0.6679, 0.0122], ["N", 0.3325, 0.9989, 0.014], ["N", 0.165, 0.1707, 0.0149], ["N", 0.3408, 0.5035, 0.0119], ["N", 0.5034, 0.8331, 0.0141], ["N", 0.5001, 0.3315, 0.013], ["N", 0.6666, 0.669, 0.016], ["N", 0.834, 0.9986, 0.016], ["N", 0.6694, 0.1664, 0.0138], ["N", 0.8294, 0.4961, 0.0139], ["N", 0.0025, 0.8342, 0.0154], ["N", 0.9978, 0.3385, 0.0121], ["Ga", 0.1663, 0.6659, 0.0548], ["Ga", 0.3317, 0.9997, 0.057], ["Ga", 0.1665, 0.1683, 0.0566], ["Ga", 0.3345, 0.5003, 0.0549], ["Ga", 0.4999, 0.8311, 0.0568], ["Ga", 0.5008, 0.334, 0.0555], ["Ga", 0.6641, 0.6665, 0.0578], ["Ga", 0.8334, 0.9999, 0.0571], ["Ga", 0.669, 0.1686, 0.0567], ["Ga", 0.8335, 0.4965, 0.0565], ["Ga", 0.0026, 0.8356, 0.0577], ["Ga", 0.0004, 0.335, 0.0549], ["N", 0.0, 0.5, 0.0698], ["N", 0.1667, 0.8333, 0.0698], ["N", 0.0, 0.0, 0.0698], ["N", 0.1667, 0.3333, 0.0698], ["N", 0.3333, 0.6667, 0.0698], ["N", 0.3333, 0.1667, 0.0698], ["N", 0.5, 0.5, 0.0698], ["N", 0.6667, 0.8333, 0.0698], ["N", 0.5, 0.0, 0.0698], ["N", 0.6667, 0.3333, 0.0698], ["N", 0.8333, 0.6667, 0.0698], ["N", 0.8333, 0.1667, 0.0698], ["Ga", 0.0, 0.5, 0.1121], ["Ga", 0.1667, 0.8333, 0.1121], ["Ga", 0.0, 0.0, 0.1121], ["Ga", 0.1667, 0.3333, 0.1121], ["Ga", 0.3333, 0.6667, 0.1121], ["Ga", 0.3333, 0.1667, 0.1121], ["Ga", 0.5, 0.5, 0.1121], ["Ga", 0.6667, 0.8333, 0.1121], ["Ga", 0.5, 0.0, 0.1121], ["Ga", 0.6667, 0.3333, 0.1121], ["Ga", 0.8333, 0.6667, 0.1121], ["Ga", 0.8333, 0.1667, 0.1121], ["N", 0.1667, 0.6667, 0.1259], ["N", 0.3333, 1.0, 0.1259], ["N", 0.1667, 0.1667, 0.1259], ["N", 0.3333, 0.5, 0.1259], ["N", 0.5, 0.8333, 0.1259], ["N", 0.5, 0.3333, 0.1259], ["N", 0.6667, 0.6667, 0.1259], ["N", 0.8333, 1.0, 0.1259], ["N", 0.6667, 0.1667, 0.1259], ["N", 0.8333, 0.5, 0.1259], ["N", 0.0, 0.8333, 0.1259], ["N", 1.0, 0.3333, 0.1259], ["Ga", 0.1667, 0.6667, 0.1681], ["Ga", 0.3333, 1.0, 0.1681], ["Ga", 0.1667, 0.1667, 0.1681], ["Ga", 0.3333, 0.5, 0.1681], ["Ga", 0.5, 0.8333, 0.1681], ["Ga", 0.5, 0.3333, 0.1681], ["Ga", 0.6667, 0.6667, 0.1681], ["Ga", 0.8333, 1.0, 0.1681], ["Ga", 0.6667, 0.1667, 0.1681], ["Ga", 0.8333, 0.5, 0.1681], ["Ga", 0.0, 0.8333, 0.1681], ["Ga", 1.0, 0.3333, 0.1681], ["N", 0.0, 0.5, 0.1819], ["N", 0.1667, 0.8333, 0.1819], ["N", 0.0, 0.0, 0.1819], ["N", 0.1667, 0.3333, 0.1819], ["N", 0.3333, 0.6667, 0.1819], ["N", 0.3333, 0.1667, 0.1819], ["N", 0.5, 0.5, 0.1819], ["N", 0.6667, 0.8333, 0.1819], ["N", 0.5, 0.0, 0.1819], ["N", 0.6667, 0.3333, 0.1819], ["N", 0.8333, 0.6667, 0.1819], ["N", 0.8333, 0.1667, 0.1819], ["Ga", 0.0, 0.5, 0.2241], ["Ga", 0.1667, 0.8333, 0.2241], ["Ga", 0.0, 0.0, 0.2241], ["Ga", 0.1667, 0.3333, 0.2241], ["Ga", 0.3333, 0.6667, 0.2241], ["Ga", 0.3333, 0.1667, 0.2241], ["Ga", 0.5, 0.5, 0.2241], ["Ga", 0.6667, 0.8333, 0.2241], ["Ga", 0.5, 0.0, 0.2241], ["Ga", 0.6667, 0.3333, 0.2241], ["Ga", 0.8333, 0.6667, 0.2241], ["Ga", 0.8333, 0.1667, 0.2241], ["N", 0.1667, 0.6667, 0.2379], ["N", 0.3333, 1.0, 0.2379], ["N", 0.1667, 0.1667, 0.2379], ["N", 0.3333, 0.5, 0.2379], ["N", 0.5, 0.8333, 0.2379], ["N", 0.5, 0.3333, 0.2379], ["N", 0.6667, 0.6667, 0.2379], ["N", 0.8333, 1.0, 0.2379], ["N", 0.6667, 0.1667, 0.2379], ["N", 0.8333, 0.5, 0.2379], ["N", 0.0, 0.8333, 0.2379], ["N", 1.0, 0.3333, 0.2379], ["H", 0.3333, 1.0, 0.2599], ["H", 0.1667, 0.1667, 0.2599], ["H", 0.3333, 0.5, 0.2599], ["H", 0.5, 0.8333, 0.2599], ["H", 0.6667, 0.6667, 0.2599], ["H", 0.6667, 0.1667, 0.2599], ["H", 0.8333, 0.5, 0.2599], ["H", 0.0, 0.8333, 0.2599], ["H", 1.0, 0.3333, 0.2599], ["O", 0.9989, 0.1502, 0.8092], ["Si", 0.0387, 0.7639, 0.6715], ["Si", 0.6646, 0.4062, 0.7147], ["Si", 0.5327, 0.9836, 0.8953], ["Si", 0.966, 0.5159, 0.7153], ["O", 0.4059, 0.8256, 0.6804], ["O", 0.3801, 0.2065, 0.6441], ["N", 0.6715, 0.1487, 0.9014], ["Si", 0.9108, 0.2309, 0.8176], ["O", 0.407, 0.2559, 0.8738], ["O", 0.1242, 0.2101, 0.6657], ["Pr", 0.4207, 0.7357, 0.7326], ["O", 0.6842, 0.3736, 0.795], ["O", 0.0396, 0.7231, 0.843], ["Si", 0.3033, 0.3747, 0.7513], ["Pr", 0.8995, 0.0181, 0.6738], ["Pr", 0.2532, 0.2334, 0.8162], ["O", 0.519, 0.4808, 0.6419], ["O", 0.4191, 0.5373, 0.7459], ["Si", 0.5837, 0.3131, 0.8236], ["O", 0.1341, 0.0345, 0.8423], ["N", 0.5469, 0.9995, 0.8574], ["O", 0.3633, 0.7094, 0.9597], ["N", 0.0157, 0.4099, 0.8111], ["N", 0.7663, 0.5855, 0.859], ["Pr", 0.2668, 0.1543, 0.6934], ["N", 0.8109, 0.421, 0.6943], ["O", 0.2292, 0.5293, 0.915], ["N", 0.856, 0.1903, 0.852], ["O", 0.3738, 0.8999, 0.7586], ["N", 0.6781, 0.3502, 0.6435], ["Si", 0.1832, 0.4927, 0.7968], ["N", 0.4119, 0.598, 0.6886], ["Pr", 0.1098, 0.468, 0.8656], ["N", 0.6734, 0.3, 0.8521], ["N", 0.0569, 0.6749, 0.6997], ["O", 0.9371, 0.5343, 0.7489], ["O", 0.8354, 0.7168, 0.7835], ["Si", 0.1444, 0.0074, 0.9481], ["O", 0.6244, 0.2646, 0.7332], ["Pr", 0.4606, 0.2196, 0.9228], ["O", 0.7039, 0.8382, 0.9616], ["Si", 0.3498, 0.924, 0.6647], ["Pr", 0.8195, 0.9089, 0.7982], ["Pr", 0.6028, 0.5531, 0.7732], ["N", 0.9132, 0.9954, 0.7473], ["O", 0.7881, 0.1606, 0.7919], ["N", 0.9171, 0.5003, 0.8847], ["O", 0.1155, 0.8025, 0.7791], ["Si", 0.1931, 0.3737, 0.9269], ["N", 0.992, 0.988, 0.9616], ["O", 0.9833, 0.7606, 0.8995], ["Si", 0.7437, 0.4341, 0.8761], ["Si", 0.6962, 0.1594, 0.8635], ["O", 0.0275, 0.8931, 0.6883], ["O", 0.5874, 0.7847, 0.6467], ["O", 0.8033, 0.1374, 0.6486], ["Pr", 0.9292, 0.5767, 0.8006], ["O", 0.4817, 0.0096, 0.6427], ["O", 0.0464, 0.2764, 0.909], ["O", 0.2893, 0.1367, 0.963], ["O", 0.5378, 0.4364, 0.8268], ["Pr", 0.8586, 0.3043, 0.9315], ["Si", 0.4348, 0.7123, 0.6626], ["Pr", 0.6462, 0.1502, 0.684], ["Si", 0.5265, 0.3452, 0.6543], ["O", 0.6671, 0.4222, 0.9068], ["N", 0.8829, 0.6463, 0.6516], ["O", 0.7058, 0.8504, 0.7056], ["O", 0.3037, 0.6322, 0.6405], ["O", 0.5868, 0.5374, 0.9613], ["N", 0.1933, 0.3727, 0.7766], ["Si", 0.9432, 0.6625, 0.8713], ["Si", 0.614, 0.5804, 0.8489], ["O", 0.1528, 0.8674, 0.9596], ["O", 0.8385, 0.9671, 0.9139], ["N", 0.1875, 0.8472, 0.6493], ["N", 0.3368, 0.3668, 0.9176], ["O", 0.6678, 0.307, 0.9591], ["Si", 0.7431, 0.9332, 0.7369], ["Pr", 0.8226, 0.6024, 0.938], ["O", 0.1539, 0.3548, 0.9606], ["O", 0.2098, 0.295, 0.7229], ["N", 0.4908, 0.5505, 0.874], ["N", 0.7091, 0.565, 0.7281], ["Pr", 0.9625, 0.778, 0.7388], ["N", 0.6286, 0.8311, 0.763], ["Si", 0.8421, 0.9786, 0.9481], ["O", 0.3855, 0.032, 0.6913], ["Pr", 0.4949, 0.6419, 0.9286], ["O", 0.3877, 0.9773, 0.9068], ["O", 0.0353, 0.4145, 0.7146], ["O", 0.9698, 0.4565, 0.6451], ["Pr", 0.6415, 0.6337, 0.6836], ["O", 0.3307, 0.8463, 0.8146], ["Pr", 0.4522, 0.7531, 0.8481], ["Si", 0.3675, 0.3766, 0.8811], ["O", 0.1693, 0.0406, 0.9144], ["O", 0.4474, 0.1666, 0.8145], ["O", 0.2203, 0.3228, 0.862], ["Pr", 0.2127, 0.7298, 0.925], ["O", 0.8718, 0.8898, 0.6359], ["N", 0.5268, 0.3516, 0.6905], ["O", 0.7259, 0.0734, 0.7275], ["O", 0.3852, 0.3022, 0.7658], ["Pr", 0.9723, 0.2357, 0.7519], ["Pr", 0.2746, 0.9449, 0.8545], ["Pr", 0.0226, 0.0803, 0.8821], ["O", 0.517, 0.8334, 0.9033], ["Pr", 0.5746, 0.1246, 0.7721], ["O", 0.2224, 0.6367, 0.777], ["Pr", 0.1729, 0.4316, 0.6758], ["Si", 0.2611, 0.8041, 0.7832], ["N", 0.9749, 0.5407, 0.9557], ["Si", 0.8398, 0.4734, 0.6582], ["O", 0.2875, 0.5462, 0.8242], ["O", 0.6416, 0.7117, 0.8283], ["O", 0.8294, 0.1133, 0.9616], ["O", 0.2499, 0.715, 0.8736]]}, "structure_after_r2scan": {"lattice_angstrom": [[9.567, 5.524, 0.0], [-9.567, 5.524, 0.0], [0.0, 0.0, 46.353]], "sites_fractional": [["Ga", 0.0001, 0.499, 0.6059], ["Ga", 0.1709, 0.8343, 0.6076], ["Ga", 0.9821, 0.9844, 0.6035], ["Ga", 0.1648, 0.3255, 0.5999], ["Ga", 0.3327, 0.6647, 0.6026], ["Ga", 0.3379, 0.1665, 0.6047], ["Ga", 0.5066, 0.5, 0.6033], ["Ga", 0.6766, 0.8337, 0.6106], ["Ga", 0.5008, 0.9996, 0.6035], ["Ga", 0.6722, 0.3356, 0.603], ["Ga", 0.8439, 0.6752, 0.6112], ["Ga", 0.8264, 0.1623, 0.6078], ["N", 0.1652, 0.6651, 0.5916], ["N", 0.3326, 0.9991, 0.591], ["N", 0.162, 0.1564, 0.593], ["N", 0.334, 0.4943, 0.5912], ["N", 0.5034, 0.8317, 0.5921], ["N", 0.5014, 0.3318, 0.5897], ["N", 0.6739, 0.6687, 0.5933], ["N", 0.8271, 0.0037, 0.59], ["N", 0.6671, 0.1666, 0.5908], ["N", 0.8385, 0.5052, 0.5915], ["N", 0.0056, 0.8305, 0.5917], ["N", 0.999, 0.33, 0.5928], ["Ga", 0.1654, 0.667, 0.5496], ["Ga", 0.3325, 0.999, 0.5493], ["Ga", 0.1659, 0.1633, 0.5491], ["Ga", 0.3347, 0.5002, 0.5484], ["Ga", 0.5025, 0.8341, 0.55], ["Ga", 0.5006, 0.3331, 0.5485], ["Ga", 0.6702, 0.6693, 0.5507], ["Ga", 0.8309, 0.0003, 0.5492], ["Ga", 0.6671, 0.1666, 0.5492], ["Ga", 0.8343, 0.5024, 0.5499], ["Ga", 0.0003, 0.831, 0.55], ["Ga", 0.9975, 0.3325, 0.5494], ["N", 0.0, 0.5, 0.5355], ["N", 0.1667, 0.8333, 0.5355], ["N", 0.0, 0.0, 0.5355], ["N", 0.1667, 0.3333, 0.5355], ["N", 0.3333, 0.6667, 0.5355], ["N", 0.3333, 0.1667, 0.5355], ["N", 0.5, 0.5, 0.5355], ["N", 0.6667, 0.8333, 0.5355], ["N", 0.5, 0.0, 0.5355], ["N", 0.6667, 0.3333, 0.5355], ["N", 0.8333, 0.6667, 0.5355], ["N", 0.8333, 0.1667, 0.5355], ["Ga", 0.0, 0.5, 0.4932], ["Ga", 0.1667, 0.8333, 0.4932], ["Ga", 0.0, 0.0, 0.4932], ["Ga", 0.1667, 0.3333, 0.4932], ["Ga", 0.3333, 0.6667, 0.4932], ["Ga", 0.3333, 0.1667, 0.4932], ["Ga", 0.5, 0.5, 0.4932], ["Ga", 0.6667, 0.8333, 0.4932], ["Ga", 0.5, 0.0, 0.4932], ["Ga", 0.6667, 0.3333, 0.4932], ["Ga", 0.8333, 0.6667, 0.4932], ["Ga", 0.8333, 0.1667, 0.4932], ["N", 0.1667, 0.6667, 0.4794], ["N", 0.3333, 1.0, 0.4794], ["N", 0.1667, 0.1667, 0.4794], ["N", 0.3333, 0.5, 0.4794], ["N", 0.5, 0.8333, 0.4794], ["N", 0.5, 0.3333, 0.4794], ["N", 0.6667, 0.6667, 0.4794], ["N", 0.8333, 1.0, 0.4794], ["N", 0.6667, 0.1667, 0.4794], ["N", 0.8333, 0.5, 0.4794], ["N", 0.0, 0.8333, 0.4794], ["N", 1.0, 0.3333, 0.4794], ["Ga", 0.1667, 0.6667, 0.4372], ["Ga", 0.3333, 1.0, 0.4372], ["Ga", 0.1667, 0.1667, 0.4372], ["Ga", 0.3333, 0.5, 0.4372], ["Ga", 0.5, 0.8333, 0.4372], ["Ga", 0.5, 0.3333, 0.4372], ["Ga", 0.6667, 0.6667, 0.4372], ["Ga", 0.8333, 1.0, 0.4372], ["Ga", 0.6667, 0.1667, 0.4372], ["Ga", 0.8333, 0.5, 0.4372], ["Ga", 0.0, 0.8333, 0.4372], ["Ga", 1.0, 0.3333, 0.4372], ["N", 0.0, 0.5, 0.4234], ["N", 0.1667, 0.8333, 0.4234], ["N", 0.0, 0.0, 0.4234], ["N", 0.1667, 0.3333, 0.4234], ["N", 0.3333, 0.6667, 0.4234], ["N", 0.3333, 0.1667, 0.4234], ["N", 0.5, 0.5, 0.4234], ["N", 0.6667, 0.8333, 0.4234], ["N", 0.5, 0.0, 0.4234], ["N", 0.6667, 0.3333, 0.4234], ["N", 0.8333, 0.6667, 0.4234], ["N", 0.8333, 0.1667, 0.4234], ["Ga", 0.0, 0.5, 0.3812], ["Ga", 0.1667, 0.8333, 0.3812], ["Ga", 0.0, 0.0, 0.3812], ["Ga", 0.1667, 0.3333, 0.3812], ["Ga", 0.3333, 0.6667, 0.3812], ["Ga", 0.3333, 0.1667, 0.3812], ["Ga", 0.5, 0.5, 0.3812], ["Ga", 0.6667, 0.8333, 0.3812], ["Ga", 0.5, 0.0, 0.3812], ["Ga", 0.6667, 0.3333, 0.3812], ["Ga", 0.8333, 0.6667, 0.3812], ["Ga", 0.8333, 0.1667, 0.3812], ["N", 0.1667, 0.6667, 0.3674], ["N", 0.3333, 1.0, 0.3674], ["N", 0.1667, 0.1667, 0.3674], ["N", 0.3333, 0.5, 0.3674], ["N", 0.5, 0.8333, 0.3674], ["N", 0.5, 0.3333, 0.3674], ["N", 0.6667, 0.6667, 0.3674], ["N", 0.8333, 1.0, 0.3674], ["N", 0.6667, 0.1667, 0.3674], ["N", 0.8333, 0.5, 0.3674], ["N", 0.0, 0.8333, 0.3674], ["N", 1.0, 0.3333, 0.3674], ["H", 0.3333, 1.0, 0.3454], ["H", 0.1667, 0.1667, 0.3454], ["H", 0.3333, 0.5, 0.3454], ["H", 0.5, 0.8333, 0.3454], ["H", 0.6667, 0.6667, 0.3454], ["H", 0.6667, 0.1667, 0.3454], ["H", 0.8333, 0.5, 0.3454], ["H", 0.0, 0.8333, 0.3454], ["H", 1.0, 0.3333, 0.3454], ["Ga", 0.9909, 0.509, 0.9965], ["Ga", 0.1645, 0.8364, 0.9976], ["Ga", 0.997, 0.9991, 0.0017], ["Ga", 0.1655, 0.3404, 0.9987], ["Ga", 0.3331, 0.671, 0.9974], ["Ga", 0.3284, 0.1697, 0.0015], ["Ga", 0.5143, 0.5065, 0.9966], ["Ga", 0.672, 0.8328, 0.0006], ["Ga", 0.5017, 0.9997, 0.0058], ["Ga", 0.6594, 0.3243, 0.9982], ["Ga", 0.8393, 0.6566, 0.0028], ["Ga", 0.8348, 0.1624, 0.0004], ["N", 0.1654, 0.67, 0.012], ["N", 0.3332, 0.0007, 0.0132], ["N", 0.1621, 0.1713, 0.0145], ["N", 0.3411, 0.5056, 0.0113], ["N", 0.5034, 0.8327, 0.0139], ["N", 0.4979, 0.3339, 0.0129], ["N", 0.6755, 0.6693, 0.0142], ["N", 0.8329, 0.9991, 0.0155], ["N", 0.6691, 0.1638, 0.0145], ["N", 0.8219, 0.4863, 0.016], ["N", 0.0011, 0.8318, 0.0143], ["N", 0.9961, 0.3392, 0.0122], ["Ga", 0.166, 0.6667, 0.0547], ["Ga", 0.3318, 0.9996, 0.0563], ["Ga", 0.1657, 0.1683, 0.0561], ["Ga", 0.3352, 0.5008, 0.0544], ["Ga", 0.5003, 0.8317, 0.0563], ["Ga", 0.5008, 0.3348, 0.0552], ["Ga", 0.6674, 0.6665, 0.056], ["Ga", 0.8331, 0.0001, 0.0567], ["Ga", 0.6688, 0.1682, 0.0565], ["Ga", 0.8321, 0.4976, 0.0568], ["Ga", 0.0001, 0.8328, 0.0563], ["Ga", 0.9995, 0.335, 0.0548], ["N", 0.0, 0.5, 0.0698], ["N", 0.1667, 0.8333, 0.0698], ["N", 0.0, 0.0, 0.0698], ["N", 0.1667, 0.3333, 0.0698], ["N", 0.3333, 0.6667, 0.0698], ["N", 0.3333, 0.1667, 0.0698], ["N", 0.5, 0.5, 0.0698], ["N", 0.6667, 0.8333, 0.0698], ["N", 0.5, 0.0, 0.0698], ["N", 0.6667, 0.3333, 0.0698], ["N", 0.8333, 0.6667, 0.0698], ["N", 0.8333, 0.1667, 0.0698], ["Ga", 0.0, 0.5, 0.1121], ["Ga", 0.1667, 0.8333, 0.1121], ["Ga", 0.0, 0.0, 0.1121], ["Ga", 0.1667, 0.3333, 0.1121], ["Ga", 0.3333, 0.6667, 0.1121], ["Ga", 0.3333, 0.1667, 0.1121], ["Ga", 0.5, 0.5, 0.1121], ["Ga", 0.6667, 0.8333, 0.1121], ["Ga", 0.5, 0.0, 0.1121], ["Ga", 0.6667, 0.3333, 0.1121], ["Ga", 0.8333, 0.6667, 0.1121], ["Ga", 0.8333, 0.1667, 0.1121], ["N", 0.1667, 0.6667, 0.1259], ["N", 0.3333, 1.0, 0.1259], ["N", 0.1667, 0.1667, 0.1259], ["N", 0.3333, 0.5, 0.1259], ["N", 0.5, 0.8333, 0.1259], ["N", 0.5, 0.3333, 0.1259], ["N", 0.6667, 0.6667, 0.1259], ["N", 0.8333, 1.0, 0.1259], ["N", 0.6667, 0.1667, 0.1259], ["N", 0.8333, 0.5, 0.1259], ["N", 0.0, 0.8333, 0.1259], ["N", 1.0, 0.3333, 0.1259], ["Ga", 0.1667, 0.6667, 0.1681], ["Ga", 0.3333, 1.0, 0.1681], ["Ga", 0.1667, 0.1667, 0.1681], ["Ga", 0.3333, 0.5, 0.1681], ["Ga", 0.5, 0.8333, 0.1681], ["Ga", 0.5, 0.3333, 0.1681], ["Ga", 0.6667, 0.6667, 0.1681], ["Ga", 0.8333, 1.0, 0.1681], ["Ga", 0.6667, 0.1667, 0.1681], ["Ga", 0.8333, 0.5, 0.1681], ["Ga", 0.0, 0.8333, 0.1681], ["Ga", 1.0, 0.3333, 0.1681], ["N", 0.0, 0.5, 0.1819], ["N", 0.1667, 0.8333, 0.1819], ["N", 0.0, 0.0, 0.1819], ["N", 0.1667, 0.3333, 0.1819], ["N", 0.3333, 0.6667, 0.1819], ["N", 0.3333, 0.1667, 0.1819], ["N", 0.5, 0.5, 0.1819], ["N", 0.6667, 0.8333, 0.1819], ["N", 0.5, 0.0, 0.1819], ["N", 0.6667, 0.3333, 0.1819], ["N", 0.8333, 0.6667, 0.1819], ["N", 0.8333, 0.1667, 0.1819], ["Ga", 0.0, 0.5, 0.2241], ["Ga", 0.1667, 0.8333, 0.2241], ["Ga", 0.0, 0.0, 0.2241], ["Ga", 0.1667, 0.3333, 0.2241], ["Ga", 0.3333, 0.6667, 0.2241], ["Ga", 0.3333, 0.1667, 0.2241], ["Ga", 0.5, 0.5, 0.2241], ["Ga", 0.6667, 0.8333, 0.2241], ["Ga", 0.5, 0.0, 0.2241], ["Ga", 0.6667, 0.3333, 0.2241], ["Ga", 0.8333, 0.6667, 0.2241], ["Ga", 0.8333, 0.1667, 0.2241], ["N", 0.1667, 0.6667, 0.2379], ["N", 0.3333, 1.0, 0.2379], ["N", 0.1667, 0.1667, 0.2379], ["N", 0.3333, 0.5, 0.2379], ["N", 0.5, 0.8333, 0.2379], ["N", 0.5, 0.3333, 0.2379], ["N", 0.6667, 0.6667, 0.2379], ["N", 0.8333, 1.0, 0.2379], ["N", 0.6667, 0.1667, 0.2379], ["N", 0.8333, 0.5, 0.2379], ["N", 0.0, 0.8333, 0.2379], ["N", 1.0, 0.3333, 0.2379], ["H", 0.3333, 1.0, 0.2599], ["H", 0.1667, 0.1667, 0.2599], ["H", 0.3333, 0.5, 0.2599], ["H", 0.5, 0.8333, 0.2599], ["H", 0.6667, 0.6667, 0.2599], ["H", 0.6667, 0.1667, 0.2599], ["H", 0.8333, 0.5, 0.2599], ["H", 0.0, 0.8333, 0.2599], ["H", 1.0, 0.3333, 0.2599], ["O", 0.9903, 0.1616, 0.8089], ["Si", 0.0388, 0.7709, 0.6719], ["Si", 0.6617, 0.3967, 0.7161], ["Si", 0.5264, 0.001, 0.8937], ["Si", 0.964, 0.5234, 0.7162], ["O", 0.4062, 0.8304, 0.6815], ["O", 0.379, 0.2071, 0.644], ["N", 0.6694, 0.1591, 0.901], ["Si", 0.904, 0.2436, 0.8173], ["O", 0.4149, 0.2881, 0.8752], ["O", 0.1201, 0.2157, 0.6635], ["Pr", 0.4104, 0.741, 0.7345], ["O", 0.672, 0.3842, 0.7963], ["O", 0.0276, 0.7297, 0.8404], ["Si", 0.2993, 0.381, 0.7519], ["Pr", 0.8943, 0.0194, 0.6728], ["Pr", 0.2455, 0.2526, 0.817], ["O", 0.5207, 0.4803, 0.6427], ["O", 0.417, 0.5445, 0.7478], ["Si", 0.5772, 0.3319, 0.8261], ["O", 0.1263, 0.0512, 0.8431], ["N", 0.546, 0.0166, 0.8561], ["O", 0.3558, 0.7231, 0.9598], ["N", 0.0101, 0.4222, 0.8105], ["N", 0.7604, 0.6077, 0.8649], ["Pr", 0.2583, 0.155, 0.6924], ["N", 0.8101, 0.4217, 0.6949], ["O", 0.2183, 0.5469, 0.9145], ["N", 0.8571, 0.2098, 0.8524], ["O", 0.368, 0.9132, 0.7581], ["N", 0.6796, 0.3512, 0.6439], ["Si", 0.1781, 0.5031, 0.7964], ["N", 0.4077, 0.6026, 0.6907], ["Pr", 0.0985, 0.4773, 0.8653], ["N", 0.674, 0.3211, 0.8535], ["N", 0.0489, 0.6834, 0.701], ["O", 0.9307, 0.5351, 0.7496], ["O", 0.8239, 0.7257, 0.7835], ["Si", 0.1421, 0.0205, 0.9474], ["O", 0.627, 0.2536, 0.7339], ["Pr", 0.4503, 0.2355, 0.9232], ["O", 0.6982, 0.8456, 0.9606], ["Si", 0.3477, 0.926, 0.665], ["Pr", 0.8104, 0.9228, 0.7966], ["Pr", 0.5966, 0.5516, 0.7743], ["N", 0.921, 0.0104, 0.7498], ["O", 0.7769, 0.1703, 0.7922], ["N", 0.9173, 0.5198, 0.8857], ["O", 0.1046, 0.806, 0.7771], ["Si", 0.1806, 0.3916, 0.9271], ["N", 0.985, 0.9886, 0.9611], ["O", 0.0117, 0.7903, 0.8966], ["Si", 0.7422, 0.451, 0.8785], ["Si", 0.6959, 0.1762, 0.8635], ["O", 0.0413, 0.9116, 0.6866], ["O", 0.5872, 0.786, 0.6487], ["O", 0.7977, 0.1345, 0.647], ["Pr", 0.9223, 0.5856, 0.7986], ["O", 0.4795, 0.0098, 0.6427], ["O", 0.0326, 0.2936, 0.9097], ["O", 0.2841, 0.1504, 0.9629], ["O", 0.5403, 0.4616, 0.8287], ["Pr", 0.8336, 0.3189, 0.9326], ["Si", 0.4337, 0.7146, 0.6642], ["Pr", 0.6449, 0.1524, 0.6826], ["Si", 0.5265, 0.3432, 0.6549], ["O", 0.6765, 0.4267, 0.911], ["N", 0.8823, 0.6498, 0.6522], ["O", 0.7625, 0.8356, 0.7078], ["O", 0.3041, 0.6324, 0.6416], ["O", 0.5849, 0.548, 0.9594], ["N", 0.1858, 0.3809, 0.7762], ["Si", 0.9455, 0.6786, 0.8704], ["Si", 0.6122, 0.6038, 0.8513], ["O", 0.1598, 0.8837, 0.958], ["O", 0.8338, 0.9637, 0.9132], ["N", 0.1868, 0.8447, 0.6491], ["N", 0.3267, 0.3857, 0.9187], ["O", 0.6302, 0.2646, 0.9611], ["Si", 0.7602, 0.9395, 0.7335], ["Pr", 0.8244, 0.6493, 0.9328], ["O", 0.1449, 0.3778, 0.9612], ["O", 0.213, 0.3029, 0.7226], ["N", 0.4848, 0.5736, 0.8756], ["N", 0.6987, 0.552, 0.73], ["Pr", 0.9411, 0.7817, 0.7377], ["N", 0.6288, 0.8575, 0.7578], ["Si", 0.838, 0.9864, 0.9472], ["O", 0.3803, 0.0348, 0.691], ["Pr", 0.4829, 0.6544, 0.9289], ["O", 0.381, 0.9999, 0.9039], ["O", 0.04, 0.4278, 0.7158], ["O", 0.9716, 0.4607, 0.6459], ["Pr", 0.6253, 0.6182, 0.6867], ["O", 0.3267, 0.8652, 0.8132], ["Pr", 0.4433, 0.7659, 0.8484], ["Si", 0.3628, 0.3986, 0.8825], ["O", 0.1661, 0.0644, 0.9142], ["O", 0.4377, 0.1852, 0.8176], ["O", 0.2154, 0.339, 0.8632], ["Pr", 0.2239, 0.7599, 0.9216], ["O", 0.8597, 0.8826, 0.634], ["N", 0.5257, 0.3451, 0.6911], ["O", 0.7619, 0.0681, 0.713], ["O", 0.3787, 0.3079, 0.7678], ["Pr", 0.9664, 0.2451, 0.7528], ["Pr", 0.2636, 0.9556, 0.8531], ["Pr", 0.0182, 0.1008, 0.8818], ["O", 0.4947, 0.8454, 0.9031], ["Pr", 0.5537, 0.1332, 0.7766], ["O", 0.2228, 0.6495, 0.7767], ["Pr", 0.17, 0.4348, 0.6774], ["Si", 0.2527, 0.8153, 0.7821], ["N", 0.9337, 0.5669, 0.9617], ["Si", 0.8402, 0.4771, 0.6591], ["O", 0.2828, 0.5554, 0.8239], ["O", 0.6425, 0.7361, 0.8307], ["O", 0.8289, 0.1239, 0.9602], ["O", 0.2388, 0.7277, 0.8715]]}, "definitions": "The barrier for holes is the channel's valence edge less the insulator's, and that for electrons is the insulator's conduction edge less the channel's. By our own rule, the glass's valence edge passes over one filled level for every 20 anions, which in oxides usually puts it 0.2 to 0.7 eV under the highest, and with nitrogen can put it further. Its conduction edge passes over up to as many empty levels that are spread over fewer than ten atoms.", "run_times": ["r²SCAN and HSE06 on the channel's crystal in our DFT code (4 atoms): 11 s on 16 vCPUs (Intel Xeon).", "melt, quench and vibrations of the glass with PET-MAD, 6 runs (106 atoms): 2,339 to 2,824 s each on 4 vCPUs (AMD EPYC).", "r²SCAN relaxation of the glass in our DFT code, 6 runs (106 atoms): 173 to 941 s each on 16 vCPUs (AMD EPYC, Intel Xeon).", "levels of the glass in our DFT code, once with HSE06 and twice with dielectric-dependent PBE0, 6 runs (106 atoms): 170 to 222 s each on 16 vCPUs (AMD EPYC).", "melt and quench of the insulator on the channel with PET-MAD, 10 runs (287 atoms): 874 to 1,986 s each on 16 vCPUs (AMD EPYC, Intel Xeon).", "r²SCAN relaxation of the stack in our DFT code, 10 runs (377 atoms): 441 to 868 s each on 16 vCPUs (AMD EPYC)."]}